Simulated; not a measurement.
{"formula": "TaWSe4", "space_group": "P-6m2", "property": "plasma frequency and Fermi velocity", "method": {"name": "r²SCAN+rVV10", "program": "The DFT code and BoltzTraP2 26.3.1", "known_error": "In our tests on 28 metals, its plasma frequencies missed the measured ones by 13% in the median and were mostly too high, most of all in the magnets Fe and FeSn, at 1.7 and 2.6 times the measured."}, "notes": ["BoltzTraP2 interpolated the bands from 840 irreducible k-points. The sums over the Fermi surface are at 300 K, without spin–orbit coupling. The plasma frequency is Drude's, unscreened. All electrons are taken to have one mean free path λ, which isn't calculated. Correlations that make electrons heavier are left out.", "These are the figures of the magnetic order that is given, and can change much with that order.", "The remaining notes are on the crystal's structure and ground state.", "The magnetic orders were compared without spin–orbit coupling, which is strong on Ta, and can change which is lowest."], "caution": "The crystal's structure or ground state is in some doubt; see the notes after the results.", "values": {"plasma_frequency_eV": 1.73, "rms_fermi_velocity_1e5_m_per_s": 3.12, "resistivity_times_mean_free_path_1e-16_ohm_m2": 52.5, "lowest_plasma_frequency_eV": 0.62, "highest_plasma_frequency_eV": 2.07, "resistivity_times_mean_free_path_along_best_axis_1e-16_ohm_m2": 36.7, "resistivity_times_mean_free_path_along_worst_axis_1e-16_ohm_m2": 373, "spin_polarisation_of_current_percent": -7}, "structure": {"cell": {"a": 3.381, "c": 13.038}, "sites": [["Ta", "1a", 0, 0, 0], ["W", "1b", 0, 0, 0.5], ["Se", "2h", "1/3", "2/3", 0.1295], ["Se", "2i", "2/3", "1/3", 0.3746]], "relaxed_in": "r²SCAN+rVV10", "starting_structure": "a calculated one from the Materials Project"}, "ground_state": {"method": "r²SCAN+rVV10", "program": "dft", "energy_above_hull_meV_per_atom": 19, "magnetic_order": "ferromagnetic", "kind_of_order_is_decided_in_this_method": false}, "notes_on_the_results": {"notes": ["The plasma frequency is 2.07 eV in the ab plane and 0.62 along c, with a root mean square of 1.73.", "The resistivity times λ is 36.7 × 10⁻¹⁶ Ω m² in the ab plane and 373 along c, with a harmonic mean of 52.5.", "The mean plasma frequency is 1.18 eV for the majority spin and 1.27 eV for the minority spin, which add in squares. In these sums the two spins have 0.09 and 0.16 states per eV and atom, with root-mean-square velocities of 3.55 and 2.85 × 10⁵ m/s. With one relaxation time, the current's spin polarisation is 7%, in favour of the minority spin.", "The remaining notes are on the crystal's structure and ground state.", "The crystal lies 19 meV per atom above another structure of this formula, one from our own calculations in space group Pm.", "The magnetic order is undecided, since the lowest states are too close to rank with confidence. DFT often gives a metal weak moments that the real one lacks, so this one's may not be real.", "Spin–orbit coupling takes the ground state's density of states at the Fermi level from 0.26 to 0.32 per eV per atom."]}, "run_times": {"this_property": ["r²SCAN+rVV10 single point with band energies, 7 runs (6 atoms, 900 k-points, spin-polarised): from 18 s (bands at 72 k-points) to 34 s (bands at 840 k-points) on 16 vCPUs (AMD EPYC), summing to 3.1 min.", "BoltzTraP2, band interpolation and Boltzmann transport, 4 runs (6 atoms, 4 bands): from 3 s (72 irreducible k-points) to 8 s (840 irreducible k-points) on 4 vCPUs (AMD EPYC), summing to 18 s.", "Together these used 51 vCPU-minutes."]}}